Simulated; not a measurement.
{"property": "binding of a point defect to a dislocation", "host": "AlN", "host_structure": "wurtzite", "dislocation": "threading mixed (a+c) dislocation", "burgers_vector": "1/3⟨11-23⟩, 5.87 Å long", "line": "[0001]", "glide_plane": "{1-100}", "form": "a bonding that the learned potential proposed, split or spread over 8 Å", "defect": "Zn in place of Al", "series": ["Substitutes for Al, and its vacancy, at the threading mixed (a+c) dislocation in AlN, by defect", "Zn in place of Al at the dislocations of AlN, by dislocation"], "definition": "The defect's energy in the perfect crystal less that at its best place found at the core, each over the same cell without it, so that a positive value means attraction. The defect is defined by the atoms added and removed, and may take any shape. The main value has the Fermi level at the middle of each method's own gap, and on each side the charge that HSE06 makes stable there, among those found. The cores' own bands keep their filling.", "cell": "A periodic cell of 672 atoms, 10.0 Å long along the line, has two straight dislocations of opposite sign. Each lies 17 Å from the nearest other, and the cell was strained to cancel its mean stress, except along the line. One dislocation takes the defect.", "method": "Plane-wave PAW DFT in our DFT code, at 0 K, with no vibrations or spin–orbit coupling. Every run has a cutoff of 330 eV (the middle of its fade, and below the program's default for many elements) and Gaussian smearing of 0.01 eV. r²SCAN relaxed the structures, at its own lattice. The values in HSE06 and a dielectric-dependent r²SCAN hybrid (23.6% exact exchange, which is 1/ε∞ in r²SCAN) are single points on those. Each supercell's energy follows our DFT code's search for lower electronic states, magnetic ones included. The reference is a perfect supercell of 672 atoms with the same length along the line. Forces are under 0.02 eV/Å, at the k-point (¼, ¼, ¼). Charged cells have Kumagai and Oba's correction, with r²SCAN's static permittivity (a mean of 8.2), and the two cells are aligned by the potential at the atoms farthest from the cores. A charge counts only where our own test finds its carriers bound to the defect, and not spread through the cell or along a core. A carrier that only a hybrid's own relaxation would trap is missed.", "search": "At the core the learned potential PET-MAD made 65 relaxations, from unlike sites and from random leaps. At each charge of the main search another learned potential relaxed 45 starts. DFT relaxed 16 structures: the lowest of those and some sites picked for their strain or bonding, and at other charges its own lowest and some with a bond opened. The perfect crystal was searched likewise, with 7 in DFT.", "known_errors": "This kind of calculation missed its small check against measurements. In Si, r²SCAN binds neutral O 44% and neutral B 90% more strongly than measured, and neutral Au 53% more weakly, though measurements average over sites. A weaker check of sites, mostly against images of nitride alloys, passed with 9 of 10: in eight cases in GaN, AlN and diamond (four from one experiment) r²SCAN puts the solute on the observed side of the core, as its size alone would, and in GaN it picks the dislocation that gathers more Al, but not the one that gathers more Mg. Binding energies in other hosts, and the charge levels, are unchecked. In 15 repeats, a cell with 1.8 times the atoms changed r²SCAN's binding by 0.025 eV (3%) on average, and by up to 0.08 eV (20%) for a charged dopant in GaAs. In 5, a longer line changed it by 0.016 eV (1%) on average. In 29 random cases, two searches from different seeds, one twice as wide and neither with exchanges of atoms, gave main values within 0.05 eV in 25. For a vacancy and an interstitial in SiC they differed by 0.6 and 0.7 eV (19 and 66%). In 6 cases the energy at some charge differed by over 0.1 eV, so the other charges and the levels are less sure. On 67 bindings in 14 semiconductors, r²SCAN in VASP differed by 0.024 eV (2%) on average, and at most by 0.18 eV (43%), for Cu in InP. That leaves out five in which VASP ended in another spin state, and those in which it gave no value. In 58 tests of r²SCAN, PBEsol and RPBE on small cells, these settings gave forces within 0.5% of those at 600 eV with the default cores.", "charge": {"at_the_core": -1, "in_the_perfect_crystal": -1}, "binding_energy_eV": {"r²SCAN": 1.13, "HSE06": 1.13, "dielectric-dependent r²SCAN hybrid": 1.17}, "by_charge": {"+3": {"r²SCAN at the core": "changes the other dislocation's bonds, probably by passing carriers to it", "r²SCAN in the perfect crystal": "leaves holes in a band"}, "+1": {"r²SCAN at the core": "4 N at 1.96–2.13 Å, 0.0 μB", "r²SCAN in the perfect crystal": "4 N at 1.95–2.09 Å, 1.9 μB, and metastable, as freeing carriers to a band gains 0.12 eV"}, "0": {"r²SCAN at the core": "3 N at 1.92–1.94 Å, 1.0 μB", "r²SCAN in the perfect crystal": "4 N at 1.98–2.12 Å, 1.0 μB", "binding_eV": {"r²SCAN": 2.06, "HSE06": 2.1}}, "−1": {"r²SCAN at the core": "3 N at 2.00–2.03 Å, 0.0 μB", "r²SCAN in the perfect crystal": "4 N at 2.02 Å, 0.0 μB", "binding_eV": {"r²SCAN": 1.13, "HSE06": 1.13}}}, "charge_levels": {"about": "Transitions between the charges that count, in eV above the perfect crystal's valence edge, so with no shallow, hydrogen-like ones. HSE06 has only the charges that r²SCAN makes stable, or nearly so, in or near its gap, at the core or in the crystal. The core's are given only within the window in which the clean core stays neutral, as judged by the clean array's bands and by opening or forming a bond to trap two carriers, with like trials of one. Here it's narrowed by a deeper trap, which separate runs found by relaxing a guest's charged form without the guest.", "r²SCAN": {"crystal's_gap": 4.91, "in_the_perfect_crystal": {"0/−1": 0.56}, "window": [0.9, 3.23], "at_the_core": {"+1/0": 1.02, "0/−1": 1.48}, "binding_eV_with_the_Fermi_level_at_the_window's_ends": [1.83, 1.13]}, "HSE06": {"crystal's_gap": 5.59, "in_the_perfect_crystal": {"+1/0": 0.0, "0/−1": 0.88}, "window": [1.35, 3.78], "at_the_core": {"+1/0": 1.83, "0/−1": 1.85}, "binding_eV_with_the_Fermi_level_at_the_window's_ends": [2.11, 1.13]}}, "by_place": {"about": "r²SCAN's binding at each unlike place that it relaxed, with the charge −1 there and in the perfect crystal.", "columns": ["x from the core's middle (Å)", "y", "the clean site's volume (% over the crystal's)", "nearest atoms", "binding (eV)"], "rows": [[1.7, -3.0, 12.3, "3 N at 2.00–2.03 Å"], [-0.1, -3.8, 15.1, "4 N at 2.05–2.41 Å", 1.08], [0.0, 4.4, 6.3, "3 N at 1.90–1.94 Å", 1.08], [1.4, 5.0, -8.5, "4 N at 1.98–2.05 Å", 0.25], [7.7, -8.6, -0.1, "4 N at 2.01–2.03 Å", 0.03, "between the dislocations"]]}, "structures_in_r²SCAN": {"about": "Of the main states. Atoms are given in Å from the guest, with z along the line, and at the core y normal to {1-100}. The crystal's nearest neighbours are 1.89 Å apart. A Löwdin charge depends on its basis, and suits only a comparison of the two places.", "clean_core": {"period_ang": 4.98, "in_4.98_ang_of_line": {"rings_of_3_4_5_or_7_atoms": {"4": 2}, "atoms_without_their_four_usual_neighbours": {"Al bonded to 3 N": 2, "N bonded to 3 Al": 2}}, "shortest_and_longest_bonds_ang": {"Al–N": [1.78, 2.21]}, "least_and_greatest_bond_angle_deg": [82, 145]}, "at_the_core": {"ang_from_the_core's_middle": 3.4, "side": "away from the extra half-plane (stretched)", "clean_site's_Voronoi_volume_percent_over_the_crystal's": 12.3, "clean_site's_neighbours": {"N": 3}, "electron's_potential_energy_at_the_clean_site_over_the_far_atoms'_eV": -0.87, "nearest_atoms": "3 N at 2.00–2.03 Å", "ang_off_its_site": 0.02, "host_atoms_that_moved_over_0.3_bonds": 0, "Lowdin_charge_e": 1.48, "moment_added_to_the_cell_muB": 0.0, "charge_correction_eV": 0.06, "atoms": ["Zn 0.00 0.00 0.00", "N 1.60 -1.01 -0.66", "N -0.02 0.03 2.02", "N 0.44 1.97 -0.18", "N -1.99 -0.96 -1.24", "Al 0.40 1.75 -2.05", "Al -1.73 -0.87 1.97", "Al 1.48 -1.00 2.45", "Al 1.46 -1.02 -2.54", "Al 1.35 -2.80 -0.20", "Al -0.90 2.92 0.64", "N -0.07 -0.04 -3.13", "Al 3.15 -0.15 0.13", "Al -1.88 -2.71 -0.58", "Al 2.05 2.64 0.51", "Al 0.41 1.77 2.85"]}, "in_the_perfect_crystal": {"nearest_atoms": "4 N at 2.02 Å", "ang_off_its_site": 0.01, "host_atoms_that_moved_over_0.3_bonds": 0, "Lowdin_charge_e": 1.51, "moment_added_to_the_cell_muB": 0.0, "charge_correction_eV": 0.07, "atoms": ["Zn 0.00 0.00 0.00", "N 1.65 -0.96 -0.65", "N 0.00 1.91 -0.65", "N -1.66 -0.96 -0.65", "N 0.00 0.00 2.02", "Al 1.55 -0.89 2.48", "Al -1.55 -0.89 2.48", "Al 0.00 1.79 2.48", "Al 0.00 1.79 -2.50", "Al -1.55 -0.90 -2.50", "Al 1.55 -0.90 -2.50", "Al 1.56 -2.68 -0.02", "Al 3.10 -0.01 -0.02", "Al 1.54 2.69 -0.02", "Al -3.10 -0.01 -0.02", "Al -1.56 -2.68 -0.02", "Al -1.54 2.69 -0.02", "N 0.00 0.00 -3.11"]}}, "run_times": ["r²SCAN relaxation of the host alone in the dipole's cell, with a search for lower electronic states, in our DFT code (672 atoms): 486 s on 16 vCPUs (AMD EPYC).", "a search of a defect's sites and shapes, with the learned potential PET-MAD, 2 runs (672 atoms): 283 s each on 16 vCPUs (AMD EPYC, Intel Xeon).", "r²SCAN relaxation of the defect in the dipole's cell, with a search for lower electronic states, in our DFT code, 16 runs (672 atoms): 23 to 223 s each on one H100.", "relaxations with a learned potential, and not DFT, 8 runs (672 atoms): 4 to 14 s each on one shared H100.", "r²SCAN relaxation of the host after the guest has left, in the dipole's cell, with a search for lower electronic states, in our DFT code, 4 runs (672 atoms): 23 to 31 s each on one H100.", "HSE06 single point of the defect in the dipole's cell, with a search for lower electronic states, in our DFT code, 3 runs (672 atoms): 40 to 51 s each on one H100.", "HSE06 single point of the host alone in the dipole's cell, with a search for lower electronic states, in our DFT code (672 atoms): 36 s on one H200.", "r²SCAN relaxation of carriers that the clean core traps, in the dipole's cell, with a search for lower electronic states, in our DFT code, 10 runs (672 atoms): 602 to 3,922 s each on 16 vCPUs (AMD EPYC, Intel Xeon).", "HSE06 single point of carriers that the clean core traps, in the dipole's cell, with a search for lower electronic states, in our DFT code, 2 runs (672 atoms): 37 to 50 s each on one H200.", "r²SCAN relaxation of the host after the guest has left, in the dipole's cell, with a search for lower electronic states, in our DFT code (672 atoms): 1,086 s on 16 vCPUs (Intel Xeon).", "HSE06 single point of carriers that the clean core traps, in the dipole's cell, with a search for lower electronic states, in our DFT code, 4 runs (672 atoms): 1,436 to 2,015 s each on 32 vCPUs (Intel Xeon).", "dielectric-dependent r²SCAN hybrid single point of the defect in the dipole's cell, with a search for lower electronic states, in our DFT code (672 atoms): 68 s on one H100.", "dielectric-dependent r²SCAN hybrid single point of the host alone in the dipole's cell, with a search for lower electronic states, in our DFT code (672 atoms): 53 s on one H200.", "r²SCAN relaxation of the host alone in the perfect supercell, with a search for lower electronic states, in our DFT code (672 atoms): 371 s on 16 vCPUs (AMD EPYC).", "r²SCAN relaxation of the defect in the perfect supercell, with a search for lower electronic states, in our DFT code, 7 runs (672 atoms): 23 to 165 s each on one H100.", "HSE06 single point of the defect in the perfect supercell, with a search for lower electronic states, in our DFT code, 3 runs (672 atoms): 41 to 71 s each on one H100.", "HSE06 single point of the host alone in the perfect supercell, with a search for lower electronic states, in our DFT code (672 atoms): 45 s on one H200.", "dielectric-dependent r²SCAN hybrid single point of the defect in the perfect supercell, with a search for lower electronic states, in our DFT code (672 atoms): 61 s on one H100.", "dielectric-dependent r²SCAN hybrid single point of the host alone in the perfect supercell, with a search for lower electronic states, in our DFT code (672 atoms): 54 s on one H200."]}